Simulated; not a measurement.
{"title": "In(CH₃)₂* → InCH₃* + CH₃*, at two bonded surface atoms (Al–CH₃ and As–In(CH₃)₂) on AlAs(110)", "sort": "decomposition of an adsorbed fragment", "process": "epitaxy on AlAs from the vapour, or its doping, pretreatment or contamination", "equation": "In(CH₃)₂* → InCH₃* + CH₃*", "surface": "AlAs(110): unreconstructed, and the face of cleavage rather than the usual one of growth. It is clean but for the reacting site. The site is two bonded surface atoms (Al and As), of which the first bears CH₃ and the second In(CH₃)₂. In the equation, * marks a group on the surface.", "series": [{"series": "decomposition of an adsorbed fragment, as the reaction changes (crystal: AlAs; face: (110); cover of the other sites: none; site: two bonded surface atoms; group's atom: the anion; other atom's group: CH₃)", "what_changes": "the reaction", "here": "In(CH₃)₂* → InCH₃* + CH₃*, at two bonded surface atoms (Al–CH₃ and As–In(CH₃)₂)"}, {"series": "decomposition of an adsorbed fragment, as the crystal changes (reaction: In(CH₃)₂* → InCH₃* + CH₃*; face: (110); cover of the other sites: none; site: two bonded surface atoms; group's atom: the anion; other atom's group: CH₃)", "what_changes": "the crystal", "here": "AlAs, at two bonded surface atoms (Al–CH₃ and As–In(CH₃)₂)"}], "method": {"slab": "The slab has 5 atomic layers, and was built at the bulk's r²SCAN+rVV10 lattice constants. Its lowest layer is held, as is the underside's ending of H. The top's reconstruction and cover were chosen, and weren't tested against others. For this record DFT relaxed all but the 24 held atoms of the slab's 85 (Al₃₀InAs₃₀C₃H₂₁), in a periodic cell of 12.02 by 11.33 Å at 90° (1.36 nm²) that is 27.5 Å high.", "dft": "Plane-wave PAW DFT in our DFT code, with a cutoff of 510 eV (around which the plane waves fade out), a 2×2 mesh of k-points shifted from Γ by 0.5 and 0.5 of a step, Gaussian smearing of 0.02 eV and a dipole correction. Structures were converged on r²SCAN+rVV10's own forces, to 0.03 eV/Å unless a doubt says otherwise, by our optimiser, in which a learned potential only chooses the next point. Each energy is then a single point with a search for lower electronic states, magnetic ones included. The values in HSE06-D3(BJ), rev-vdW-DF2, RPBE and ωB97M-V are such single points on r²SCAN+rVV10's structures, and not those methods' own minima or saddles. RPBE has no dispersion term, so can put a state that dispersion binds, as it does a large adsorbed molecule, far too high.", "search": "Paths were searched with the potential PET-MAD (PET-MAD-S 1.6, learned from r²SCAN without spin), with D3(BJ) added. From 17 choices of reacting atoms it relaxed 298 poses with the bonds half made, tried to climb from 48 of them to saddles, and drove the bonds from 30 other starts, and found 12 paths, repeats included. The choices were of these sorts: the group's CH₃ moves to a surface Al atom that is bonded to its site, and its In atom bonds to a surface Al atom that is bonded to its site; the group's CH₃ moves to a surface Al atom that is bonded to its site, and its In atom bonds to a surface Al atom that is three or more bonds from its site; the group's CH₃ moves to a surface Al atom that is bonded to its site, and its In atom bonds to a surface As atom that is two bonds from its site; the group's CH₃ moves to a surface Al atom that is three or more bonds from its site, and its In atom bonds to a surface Al atom that is bonded to its site; the group's CH₃ moves to a surface Al atom that is three or more bonds from its site, and its In atom bonds to a surface Al atom that is three or more bonds from its site; the group's CH₃ moves to a surface Al atom that is three or more bonds from its site, and its In atom bonds to a surface As atom that is two bonds from its site; the group's CH₃ moves to a surface As atom that is two bonds from its site, and its In atom bonds to a surface Al atom that is bonded to its site; the group's CH₃ moves to a surface As atom that is two bonds from its site, and its In atom bonds to a surface Al atom that is three or more bonds from its site. 2 of the lowest paths were then tried in DFT. The record gives one that runs downhill from the gas if there is one, and otherwise the lowest, preferring those without side reactions. Each saddle has a negative curvature in DFT, and was followed down on both sides. A lower path, or another reaction altogether, may exist.", "zero_point_terms": "They are harmonic, from the vibrations of 18 atoms at and around the reacting bonds, with all the others held. Each is for r²SCAN+rVV10's own states, and needn't suit a method whose value is between others.", "warnings": "The optimiser's points go through the program's interface for dynamics, which can warn of a trajectory's energy whenever the search jumps to an unrelated structure. A real change of electronic state at a given structure shows against its single point, and is then listed as a doubt."}, "known_errors": ["This sort of step missed our check against measurements. Against a barrier that we estimated from the measured lifetime of SiH₃ on Si(001) and an assumed prefactor, with zero-point terms added and the lowest of our mechanisms, r²SCAN+rVV10 was 0.34 eV too low (36% of its size). On the same structures the error was 0.34 eV (37%) in HSE06-D3(BJ), 0.53 eV (56%) in rev-vdW-DF2, 0.40 eV (43%) in RPBE.", "In 94 random steps of this kind, a second search with two to four times the tries found a path more than 0.1 eV lower, or one with no barrier, in 6, where barriers averaged 1.0 eV. Six slower ones hadn't ended, and neither search can find a mechanism that wasn't among its routes.", "On our structures, mostly of non-metals, VASP's single points repeated 133 of r²SCAN+rVV10's barriers to 0.008 eV on average (1% of their mean size), and 159 reaction energies to 0.012 eV (1%). A finer k-mesh moved such values by under 0.01 eV on average (under 1%), and by 0.17 eV at most.", "Energies are electronic ones, extrapolated to no smearing, with no zero-point, thermal or entropy terms and no spin–orbit coupling. They hold for this slab and coverage, and the slab's size wasn't varied for this case."], "reacting_bonds": {"site_and_mechanism": "the group's CH₃ moves to a surface Al atom that is three or more bonds from its site, and its In atom bonds to a surface As atom that is two bonds from its site", "bonds_to_form": ["C78–Al1", "In77–As5"], "bonds_to_break": ["In77–C78"]}, "outcome": "Two saddles were found on the path.", "values": [{"quantity": "barrier", "definition": "The energy of saddle 2 less that of the surface before the step. It's the path's largest rise from a minimum to a later saddle.", "eV": {"r²SCAN+rVV10": 0.19, "HSE06-D3(BJ)": 0.23, "rev-vdW-DF2": 0.18, "RPBE": 0.25, "ωB97M-V": 0.37}, "agreement": "The slab's 4 methods with dispersion span 0.19 eV, or 100% of r²SCAN+rVV10's value.", "zero_point_term_to_add_eV": {"r²SCAN+rVV10": 0.0}}, {"quantity": "reverse barrier", "definition": "The energy of saddle 2 less that of the path's end. It's the largest such rise on the way back from the path's end.", "eV": {"r²SCAN+rVV10": 0.18, "HSE06-D3(BJ)": 0.2, "rev-vdW-DF2": 0.16, "RPBE": 0.16, "ωB97M-V": 0.15}, "agreement": "The slab's 4 methods with dispersion span 0.05 eV, or 28% of r²SCAN+rVV10's value.", "zero_point_term_to_add_eV": {"r²SCAN+rVV10": -0.01}}, {"quantity": "reaction energy", "definition": "The energy of the path's end less that of the surface before the step. It's negative where the step releases energy. The product is the minimum in which this path ends, and may not be the lowest.", "eV": {"r²SCAN+rVV10": 0.01, "HSE06-D3(BJ)": 0.03, "rev-vdW-DF2": 0.02, "RPBE": 0.08, "ωB97M-V": 0.21}, "agreement": "The slab's 4 methods with dispersion agree on the sign, and span 0.20 eV.", "zero_point_term_to_add_eV": {"r²SCAN+rVV10": 0.01}}, {"quantity": "reaction energy to the lowest product found", "definition": "The same equation's energy, to the lowest product of a separate search over sites and conformers, which a learned potential proposed and DFT relaxed. No path to that product was calculated. This case's series take this value. Its route or site, before it relaxed: the group's CH₃ moves to a surface Al atom that is bonded to its site, and its In atom bonds to a surface Al atom that is bonded to its site. In it As4 is bonded to Al16, Al7, Al8 and In77; Al7 is bonded to C82, As19, As6 and As4; In77 is bonded to C78, As4, As6 and As13; C82 is bonded to H85, H83, H84 and Al7.", "eV": {"r²SCAN+rVV10": -0.4, "HSE06-D3(BJ)": -0.4, "rev-vdW-DF2": -0.38, "RPBE": -0.37, "ωB97M-V": -0.26}, "agreement": "The slab's 4 methods with dispersion agree on the sign, and span 0.14 eV, or 35% of r²SCAN+rVV10's value. RPBE, without dispersion, has the same sign as r²SCAN+rVV10."}], "rate_constants": {"about": "log₁₀ of rates in s⁻¹ over one saddle at one site, by harmonic transition-state theory. Each takes its method's energies, and r²SCAN+rVV10's quantum vibrations of the atoms that the zero-point terms cover, with those under 50 cm⁻¹ raised to that. The spread is that of the methods with dispersion. It isn't the whole error, since tunnelling, other paths, anharmonic motion and the other atoms' entropy are left out. None is given where a barrier is too low for the theory, or from a molecule that the method binds by under 3kT. They haven't been checked against measurements, and aren't rates of growth or etching.", "tables": [{"of": "From the surface before the step over saddle 2.", "rates": [{"celsius": 400, "log10_per_second": {"r²SCAN+rVV10": 10.8, "HSE06-D3(BJ)": 10.4, "rev-vdW-DF2": 10.8, "RPBE": 10.3, "ωB97M-V": 9.4}, "spread_in_decades": 1.4}, {"celsius": 550, "log10_per_second": {"r²SCAN+rVV10": 11.0, "HSE06-D3(BJ)": 10.7, "rev-vdW-DF2": 11.1, "RPBE": 10.7, "ωB97M-V": 9.9}, "spread_in_decades": 1.2}, {"celsius": 700, "log10_per_second": {"r²SCAN+rVV10": 11.2, "HSE06-D3(BJ)": 11.0, "rev-vdW-DF2": 11.2, "RPBE": 10.9, "ωB97M-V": 10.3}, "spread_in_decades": 0.9}]}, {"of": "Backwards from the path's end over saddle 2.", "rates": [{"celsius": 400, "log10_per_second": {"r²SCAN+rVV10": 11.1, "HSE06-D3(BJ)": 11.0, "rev-vdW-DF2": 11.3, "RPBE": 11.2, "ωB97M-V": 11.3}, "spread_in_decades": 0.3}, {"celsius": 550, "log10_per_second": {"r²SCAN+rVV10": 11.4, "HSE06-D3(BJ)": 11.2, "rev-vdW-DF2": 11.5, "RPBE": 11.5, "ωB97M-V": 11.5}, "spread_in_decades": 0.3}, {"celsius": 700, "log10_per_second": {"r²SCAN+rVV10": 11.5, "HSE06-D3(BJ)": 11.4, "rev-vdW-DF2": 11.6, "RPBE": 11.6, "ωB97M-V": 11.7}, "spread_in_decades": 0.3}]}]}, "notes": ["The first search's path had its top at +0.38 eV from the surface before the step in r²SCAN+rVV10, and a saddle at which none of the step's bonds was clearly changing. So the search was repeated from another seed. This record gives the second path. The first's last energy is +0.01 eV."], "states": {"about": "All of these are r²SCAN+rVV10's, unless a key names another method. An atom's number is its place in the cell, and a bonded neighbour is any atom within about 1.3 times the sum of the covalent radii, which at a saddle can be a mere contact. Energies count from the surface before the step, with any arriving gas far away. An imaginary wavenumber is from DFT's curvature along a direction that the optimiser's model gave, so its size is a lower limit. A slab's gap and edges are those of the whole thin slab at its k-points, surface states and underside included, so they aren't the material's own. Those points omit Γ, so they can overstate even the slab's gap, and serve only to compare states. The dipole is the whole cell's, and is positive where its positive end is on top.", "in_order": [{"state": "the surface before the step", "is": "a minimum", "energy_eV": 0.0, "lengths_Å": {"C78–Al1": 5.03, "In77–As5": 4.74, "In77–C78": 2.16}, "bonded_neighbours_Å": {"Al1": "As12 2.40, As13 2.41, As10 2.41", "As5": "Al9 2.37, Al17 2.43, Al8 2.46", "In77": "C82 2.16, C78 2.16, As4 2.64", "C78": "H80 1.09, H81 1.09, H79 1.09, In77 2.16"}, "bader_charges_e": {"Al1": 1.98, "As5": -1.95, "In77": 1.11, "C78": -0.41}, "gap_eV": {"r²SCAN+rVV10": 1.92, "HSE06-D3(BJ)": 2.27}, "band_edges_from_the_vacuum_eV": {"r²SCAN+rVV10": {"highest_filled": -5.33, "lowest_empty": -3.41}, "HSE06-D3(BJ)": {"highest_filled": -5.55, "lowest_empty": -3.28}}, "dipole_e_Å": 0.38}, {"state": "the path's start", "is": "a minimum", "energy_eV": 0.0, "lengths_Å": {"C78–Al1": 3.2, "In77–As5": 4.73, "In77–C78": 2.16}}, {"state": "saddle 1", "is": "a saddle", "energy_eV": 0.04, "lengths_Å": {"C78–Al1": 2.47, "In77–As5": 4.74, "In77–C78": 2.23}, "angles_deg": {"In77–C78–Al1": 85, "C78–In77–As5": 171}, "imaginary_wavenumber_per_cm": 50, "bonded_neighbours_Å": {"Al1": "As12 2.43, As13 2.43, As10 2.44, C78 2.47", "As5": "Al9 2.38, Al17 2.43, Al8 2.46", "In77": "C82 2.16, C78 2.23, As4 2.63", "C78": "H80 1.09, H79 1.10, H81 1.10, In77 2.23, Al1 2.47"}, "bader_charges_e": {"Al1": 2.05, "As5": -1.95, "In77": 1.11, "C78": -0.59}, "gap_eV": {"r²SCAN+rVV10": 1.98, "HSE06-D3(BJ)": 2.34}, "dipole_e_Å": 0.45}, {"state": "intermediate 1", "is": "a minimum", "energy_eV": 0.02, "lengths_Å": {"C78–Al1": 2.23, "In77–As5": 4.72, "In77–C78": 2.32}}, {"state": "saddle 2", "is": "a saddle", "energy_eV": 0.19, "lengths_Å": {"C78–Al1": 2.0, "In77–As5": 3.75, "In77–C78": 3.05}, "angles_deg": {"In77–C78–Al1": 90, "C78–In77–As5": 169}, "imaginary_wavenumber_per_cm": 24, "bonded_neighbours_Å": {"Al1": "C78 2.00, As12 2.48, As10 2.49, As13 2.49", "As5": "Al9 2.39, Al17 2.43, Al8 2.46", "In77": "C82 2.15, As4 2.55, As14 3.13", "C78": "H80 1.09, H79 1.10, H81 1.10, Al1 2.00"}, "bader_charges_e": {"Al1": 2.17, "As5": -1.97, "In77": 1.03, "C78": -0.73}, "gap_eV": {"r²SCAN+rVV10": 1.68, "HSE06-D3(BJ)": 2.06}, "dipole_e_Å": 0.34, "other_bonds_since_the_reactants": "As14–In77 formed"}, {"state": "the path's end", "is": "a minimum", "energy_eV": 0.01, "lengths_Å": {"C78–Al1": 1.97, "In77–As5": 2.71, "In77–C78": 4.24}, "bonded_neighbours_Å": {"Al1": "C78 1.97, As10 2.49, As12 2.49, As13 2.51", "As5": "Al9 2.44, Al17 2.46, Al8 2.49, In77 2.71", "In77": "C82 2.16, As4 2.66, As5 2.71, As14 3.06", "C78": "H79 1.09, H80 1.09, H81 1.10, Al1 1.97"}, "bader_charges_e": {"Al1": 2.18, "As5": -1.84, "In77": 1.03, "C78": -0.72}, "gap_eV": {"r²SCAN+rVV10": 1.72, "HSE06-D3(BJ)": 2.1}, "dipole_e_Å": 0.26, "other_bonds_since_the_reactants": "As14–In77 formed"}]}, "structures": {"about": "Positions in Å of the reacting groups and the atoms that hold them, with the vacuum along +z. The slab is periodic in its plane, so two bonded atoms may be printed a cell apart. The minima and saddles are r²SCAN+rVV10's.", "the path's start": "Al1 -0.03 -0.47 14.84; As4 2.04 4.14 15.28; As5 6.02 3.98 15.52; Al8 4.14 5.57 15.42; Al9 7.97 5.16 14.87; As10 2.00 -1.59 15.52; As12 -2.02 -1.65 15.50; As13 0.00 1.36 13.27; As14 4.03 1.37 13.28; Al17 6.01 2.83 13.39; In77 1.92 1.97 16.78; C78 -0.01 1.32 17.49; H79 -0.79 1.39 16.73; H80 0.04 0.31 17.90; H81 -0.30 2.01 18.29; C82 3.87 1.34 17.48", "saddle 1": "Al1 -0.01 -0.29 15.05; As4 2.02 4.10 15.25; As5 6.01 3.96 15.53; Al8 4.13 5.54 15.42; Al9 7.95 5.15 14.87; As10 2.01 -1.57 15.51; As12 -1.99 -1.63 15.50; As13 -0.01 1.35 13.25; As14 4.02 1.37 13.27; Al17 6.01 2.83 13.38; In77 1.90 1.81 16.52; C78 -0.12 1.09 17.10; H79 -1.02 1.24 16.49; H80 -0.16 0.14 17.64; H81 -0.25 1.88 17.86; C82 3.67 1.22 17.61", "saddle 2": "Al1 0.03 -0.11 15.34; As4 2.06 4.26 15.08; As5 5.97 3.98 15.52; Al8 4.18 5.66 15.36; Al9 7.96 5.14 14.89; As10 2.00 -1.62 15.49; As12 -1.94 -1.62 15.51; As13 0.00 1.32 13.30; As14 3.99 1.38 13.37; Al17 6.01 2.82 13.38; In77 2.80 2.08 16.18; C78 0.05 1.04 16.98; H79 -1.00 1.17 17.27; H80 0.55 0.55 17.82; H81 0.41 2.08 16.92; C82 3.73 1.02 17.79", "the path's end": "Al1 0.01 -0.14 15.40; As4 2.13 4.23 15.20; As5 5.87 4.17 15.27; Al8 4.03 5.84 15.26; Al9 8.08 5.15 14.93; As10 1.96 -1.68 15.48; As12 -1.98 -1.65 15.52; As13 0.01 1.31 13.35; As14 3.99 1.35 13.36; Al17 6.00 2.78 13.24; In77 3.92 2.53 16.19; C78 0.06 0.97 17.02; H79 -0.90 1.46 17.22; H80 0.30 0.35 17.89; H81 0.81 1.77 16.97; C82 4.00 1.07 17.79"}, "run_times": ["relaxations with the learned potential PET-MAD and D3(BJ) (85 atoms): 153 s on 8 vCPUs (AMD EPYC).", "search for the step's paths with the learned potential PET-MAD and D3(BJ), 2 runs (85 atoms): 3,687 to 5,318 s each on 16 vCPUs (AMD EPYC).", "r²SCAN+rVV10 relaxation in our DFT code, with the learned potential PET-MAD choosing the steps, 6 runs (85 atoms): 97 to 165 s each on 16 vCPUs (AMD EPYC, Intel Xeon).", "r²SCAN+rVV10 single point in our DFT code, with a search for lower electronic states, 14 runs (85 atoms): 88 to 370 s each on 16 vCPUs (AMD EPYC, AMD EPYC 9755, Intel Xeon).", "r²SCAN+rVV10 search for saddles and their ends in our DFT code, with the learned potential PET-MAD choosing the steps, 2 runs (85 atoms): 1,262 to 2,494 s each on 16 vCPUs (AMD EPYC, Intel Xeon).", "rev-vdW-DF2 single point in our DFT code, with a search for lower electronic states, 2 runs (85 atoms): 81 to 139 s each on 16 vCPUs (AMD EPYC, Intel Xeon).", "RPBE single point in our DFT code, with a search for lower electronic states, 2 runs (85 atoms): 75 to 86 s each on 16 vCPUs (AMD EPYC, Intel Xeon).", "HSE06-D3(BJ) single point in our DFT code, with a search for lower electronic states (85 atoms): 564 s on 16 vCPUs (AMD EPYC).", "ωB97M-V single point in our DFT code, with a search for lower electronic states (85 atoms): 3,355 s on 16 vCPUs (Intel Xeon).", "rev-vdW-DF2 single points on 3 structures in our DFT code, with a search for lower electronic states, 2 runs (85 atoms): 400 to 572 s each on 16 vCPUs (AMD EPYC 9755, Intel Xeon).", "RPBE single points on 3 structures in our DFT code, with a search for lower electronic states, 2 runs (85 atoms): 321 to 325 s each on 16 vCPUs (AMD EPYC, Intel Xeon).", "HSE06-D3(BJ) single points on 3 structures in our DFT code, with a search for lower electronic states, 2 runs (85 atoms): 64 to 65 s each on one H100.", "ωB97M-V single points on 3 structures in our DFT code, with a search for lower electronic states, 2 runs (85 atoms): 161 to 177 s each on one H100.", "r²SCAN+rVV10 force constants by finite differences in our DFT code, 7 runs (85 atoms): 1,321 to 4,395 s each on 16 vCPUs (AMD EPYC, Intel Xeon, Intel Xeon 6975P-C).", "search for the lowest product with the learned potential PET-MAD and D3(BJ) (85 atoms): 523 s on 16 vCPUs (Intel Xeon).", "HSE06-D3(BJ) single point in our DFT code, with a search for lower electronic states (85 atoms): 21 s on one H100.", "ωB97M-V single point in our DFT code, with a search for lower electronic states (85 atoms): 55 s on one H100."]}